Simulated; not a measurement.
{"formula": "Sr2Mg3AgSn4", "space_group": "P-4m2", "property": "Bader charges", "method": {"name": "r²SCAN, with Bader's analysis of the density", "program": "our DFT code", "known_error": "In our tests on over 100 crystals, our DFT code's and VASP's mean charges of an element differed by 0.01 e in the median, and by about 0.3 e at most, in perchlorates, where our DFT code's match a calculation with all the electrons."}, "notes": ["Sites are numbered by element in the order of the structure's list, and are given only where an element's atoms differ by 0.05 e or more.", "A Bader charge is not an oxidation state: in a salt it's usually smaller, and in an alloy it also counts how the atoms share the space.", "Our own script averages the atoms' charges, and gives any maximum of the density on a bond between two like atoms of a non-metal or metalloid to those atoms.", "Electrons between the atoms, as in an electride, count as an atom's unless the density has a maximum there.", "The values leave out spin–orbit coupling."], "values": {"mean_charges_e": {"Sr": 1.39, "Mg": 1.44, "Ag": -0.54, "Sn": -1.64}, "charges_of_unlike_sites_e": {"Mg1": 1.5, "Mg2": 1.4, "Sn1": -1.4, "Sn2": -1.4, "Sn3": -1.87}, "mean_basin_volumes_Å3": {"Sr": 22.2, "Mg": 8.3, "Ag": 26.8, "Sn": 44.3}}, "structure": {"cell": {"a": 4.707, "c": 12.326}, "sites": [["Sr", "2g", 0, 0.5, 0.2375], ["Mg", "1a", 0, 0, 0], ["Mg", "2g", 0, 0.5, 0.6407], ["Ag", "1b", 0.5, 0.5, 0], ["Sn", "1c", 0.5, 0.5, 0.5], ["Sn", "1d", 0, 0, 0.5], ["Sn", "2g", 0, 0.5, 0.8648]], "relaxed_in": "r²SCAN", "starting_structure": "a calculated one from the Alexandria database"}, "ground_state": {"method": "r²SCAN", "program": "our DFT code", "energy_above_hull_meV_per_atom": 57, "magnetic_order": "none"}, "run_times": {"this_property": ["Our DFT code, r²SCAN single point with Bader charges (10 atoms, 324 k-points): 30 s on 4 vCPUs (AMD EPYC)."]}}